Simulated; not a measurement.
{"formula": "MgSiN2", "space_group": "Pna2_1", "property": "barrier to an ion's migration", "of": {"ion": "Mg", "charge": 2, "mechanism": "vacancy", "path": "the easiest that leads in all three directions"}, "method": {"name": "r²SCAN in a supercell, on paths from nudged elastic bands in the learned potential PET-MAD", "program": "The DFT code, with UPET 0.3.1 and ASE 3.30 for the paths", "known_error": "For doubly charged ions in crystals without moments we have compared only four barriers with measurements, which plain r²SCAN missed by 0.1 to 0.3 eV, three of them too low."}, "notes": ["The barrier is the least energy, above the lowest form of one isolated vacancy, at which the hops that were found join into one network in three directions. The energy to make the vacancy, its binding to other defects, and zero-point motion are left out.", "The supercell has 64 atoms and repeats every 9.7 Å, with the crystal's lattice held. The vacancy is made by removing Mg²⁺, against a uniform background charge, so no polaron goes with it.", "The potential's own values, the neighbours at the saddle and the size corrections come from structures that the learned potential PET-MAD relaxed and DFT didn't. The potential was trained on r²SCAN, and has no notion of charge.", "Each energy has its own size correction, for the strain between the defect and its periodic copies, which the potential finds in a cell of 256 atoms. By a sum over point charges, the charge's interaction with its copies makes the barrier too high by about 0.8 eV divided by the static permittivity, which wasn't calculated.", "Fixed settings of the search for hops, unless a run says otherwise: BFGS relaxes the defect's forms to 0.015 eV/Å or for 150 steps, whichever comes first. A band starts with 5 to 9 images between its ends, and has springs of 1 eV/Å² and the improved tangent. FIRE moves it to 0.3 eV/Å or for 25 steps, and then, with its top image climbing and looser limits for the others, to 0.04 eV/Å or for 80 steps. A band that passes a resting place is split there. A top image that hasn't settled is then moved on its own, by BFGS. A hop is given up if its ends relax to other places, if over 0.12 eV/Å is left on its top image, or if an atom jumps over 2.2 Å between images. In a larger cell BFGS relaxes each form and saddle to 0.01 eV/Å or for 110 steps, with a saddle kept from moving along its band. Any band still running 120 minutes into the search is stopped, and so is any relaxation at 180 minutes.", "Fixed settings of DFT's correction of a hop: it takes up to 10 quasi-Newton steps, which start from the potential's force constants and move no atom over 0.2 Å. They end once the next is predicted to change the energy by under 0.02 eV, or 0.06 after the last that is allowed, and that change is added. A saddle whose first forces reach 0.15 eV/Å (rms) is also tested by a step off it, if any step is left.", "The remaining notes are on the crystal's structure and ground state.", "The gap in r²SCAN is typically 20 to 30% too narrow, by our tests."], "caution": "Some of these results are doubtful; see the notes after them.", "values": {"barrier_in_all_three_directions_eV": 1.09, "hops_calculated_in_DFT": [{"between": "two Mg sites", "length_Å": 3.09, "saddle_above_the_lowest_form_eV": 1.09}], "neighbours_of_the_moving_ion": {"at_the_limiting_saddle": "2 N at 1.92 to 2.01 Å, 1 more N at 2.40 Å and 4 Si at 2.61 to 3.00 Å", "nearest_other_atom_there": "N at 2.83 Å", "nearest_N_there_had_they_not_moved": "1.63 to 1.78 Å", "nearest_N_when_it_is_on_its_lattice_site": "4 at 2.07 to 2.12 Å"}, "size_correction_in_the_barrier_eV": -0.06, "by_the_learned_potential_alone": {"barrier_in_all_three_directions_eV": 1.05, "energies_along_the_limiting_hop_without_size_correction_eV": [0.0, 0.47, 1.11, 0.88, 0.47, 0.19, 0.0], "limiting_hop_bows_by_Å": 0.2}}, "structure": {"cell": {"a": 5.272, "b": 6.453, "c": 4.985}, "sites": [["Mg", "4a", 0.0846, 0.1228, 0], ["Si", "4a", 0.0701, 0.6254, 0.0124], ["N", "4a", 0.0484, 0.5953, 0.3594], ["N", "4a", 0.1094, 0.1557, 0.4229]], "relaxed_in": "r²SCAN", "starting_structure": "a calculated one from the Materials Project"}, "ground_state": {"method": "r²SCAN", "program": "dft", "energy_above_hull_meV_per_atom": 0, "magnetic_order": "none"}, "notes_on_the_results": {"notes": ["For the vacancy and the saddle, DFT's energy is that of a structure which the potential relaxed and DFT didn't, since DFT's forces on it were already small. The path also needs 1 other kind of hop, with a lower saddle, which this calculation left to the potential.", "On the potential's vacancy and saddle, r²SCAN found forces of 0.11 eV/Å (rms), so small that the energy to be gained by relaxing was only estimated.", "The easiest path, which crosses the crystal along a, takes 0.58 eV, by a calculation that rests partly on structures which only the potential relaxed.", "In the supercell the potential has 0.65 eV for the saddle that limits its own easiest path, and on the same structures, with no atom moved, a second potential, PET-OMat, has 0.64 eV.", "The search follows a limited number of forms and hops, and can miss a lower path. Of 4 candidate hops, 2 were followed to a saddle.", "The remaining notes are on the crystal's structure and ground state.", "Learned potentials relaxed some other structures of this formula and put them higher, and DFT didn't calculate them, so one may still be lower."]}, "run_times": {"this_property": ["The learned potential PET-MAD, relaxations and nudged elastic bands for a vacancy's hops (63 atoms, at least 2 paths, minima and saddles relaxed again with 255 atoms): 89 s on 16 vCPUs (Intel Xeon).", "The learned potential PET-MAD, finite-difference Hessian to precondition DFT's steps, 2 runs (63 atoms): 39 to 46 s each on 4 vCPUs (Intel Xeon).", "r²SCAN single point, 2 runs (63 atoms, 1 k-point, charged cell): 11 to 12 s each on 4 vCPUs (AMD EPYC).", "Together these used 31 vCPU-minutes."]}}